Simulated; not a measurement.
{"formula": "Cr2GeN", "space_group": "Cmcm", "property": "plasma frequency and Fermi velocity", "method": {"name": "r²SCAN", "program": "The DFT code and BoltzTraP2 26.3.1", "known_error": "In our tests on 28 metals, its plasma frequencies missed the measured ones by 13% in the median and were mostly too high, most of all in the magnets Fe and FeSn, at 1.7 and 2.6 times the measured."}, "notes": ["BoltzTraP2 interpolated the bands from 1280 irreducible k-points. The sums over the Fermi surface are at 300 K, without spin–orbit coupling. The plasma frequency is Drude's, unscreened. All electrons are taken to have one mean free path λ, which isn't calculated. Correlations that make electrons heavier are left out.", "These are the figures of the magnetic order that is given, and can change much with that order.", "The remaining notes are on the crystal's structure and ground state.", "r²SCAN can give a metal moments that are too large, or that the real one lacks, and can choose the wrong order."], "structure": {"cell": {"a": 3.052, "b": 4.974, "c": 12.361}, "sites": [["Cr", "8f", 0, 0.3445, 0.0922], ["Ge", "4c", 0, 0.6873, 0.25], ["N", "4a", 0, 0, 0]], "relaxed_in": "r²SCAN", "starting_structure": "a calculated one from the Open Quantum Materials Database"}, "values": {"plasma_frequency_eV": 2.72, "rms_fermi_velocity_1e5_m_per_s": 2.24, "resistivity_times_mean_free_path_1e-16_ohm_m2": 16.1, "lowest_plasma_frequency_eV": 2.42, "highest_plasma_frequency_eV": 3.23, "resistivity_times_mean_free_path_along_best_axis_1e-16_ohm_m2": 12.0, "resistivity_times_mean_free_path_along_worst_axis_1e-16_ohm_m2": 20.3}, "ground_state": {"method": "r²SCAN", "program": "dft", "energy_above_hull_meV_per_atom": 84, "magnetic_order": "antiferromagnetic"}, "notes_on_the_results": {"notes": ["The plasma frequency is 3.23 eV along a, 2.44 along b and 2.42 along c, with a root mean square of 2.72. On their own k-mesh, these sums have 0.67 states per eV and atom at the Fermi level.", "The resistivity times λ is 12.0 × 10⁻¹⁶ Ω m² along a, 18.6 along b and 20.3 along c, with a harmonic mean of 16.1.", "The remaining notes are on the crystal's structure and ground state.", "The crystal's relaxation began in space group P6_3/mmc with 8 atoms in the primitive cell, and didn't keep that symmetry."]}, "run_times": {"this_property": ["r²SCAN single point with band energies, 8 runs (16 atoms, 600 k-points, spin-polarised): from 36 s (bands at 200 k-points) to 2.0 min (bands at 320 k-points) on 16 vCPUs, summing to 8.9 min.", "BoltzTraP2, band interpolation and Boltzmann transport, 4 runs (16 atoms, 16 bands): from 4 s (88 irreducible k-points) to 11 s (1,280 irreducible k-points) on 4 vCPUs (AMD EPYC), summing to 27 s.", "Together these used 2.4 vCPU-hours."]}}